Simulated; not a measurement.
{"step": "AlCpI* → AlI* + (Cp)*", "abbreviations": {"Cp": "cyclopentadienyl, C5H5"}, "face": "Al₃Ta(110)", "about": "Part of a network of reactions for the thermal atomic layer deposition of Al3Ta on itself. The slab was cut from the crystal at rev-vdW-DF2's lattice (a = 3.846, c = 8.550 Å), and is 8.1 Å thick, with its lowest 57% of atoms held and Al outermost. In rev-vdW-DF2 it had the lowest surface energy of 23 endings of 9 low-index faces that aren't polar, each in its smallest cell, at chemical potentials midway between those of the film's equilibria with its two neighbouring solids. In rev-vdW-DF2's tests of this slab with Cl, CO and an adatom, a finer k-mesh than the energies' moved an energy of adsorption by up to 0.01 eV (0.7%), a wider cell (where the site was the same) by 0.01 eV (0.6%), and more held layers by 0.04 eV (2.3%), where the percentages are of those energies' mean size.", "method": "Plane-wave PAW DFT in our DFT code. rev-vdW-DF2 made the structures and vibrations, from starts that learned potentials proposed, and r²SCAN+rVV10, optB88-vdW and RPBE are single points on those structures. optB88-vdW is close kin to rev-vdW-DF2, so their agreement shows little, and RPBE has no dispersion, so it binds large fragments too weakly. A star marks what is adsorbed. Each fragment is alone in its cell on a clean face, where a film that grows is crowded and rough. Energies are electronic, with no zero-point energy unless they say so. The slab is Al66Ta18, with its lowest 48 atoms held, in a cell of 1.40 nm² by 25 Å, with a dipole correction. Its k-mesh is 2×2 shifted for structures and 3×3 for energies, which are extrapolated from a Gaussian smearing of 0.2 eV. Each energy had a search for lower electronic states. rev-vdW-DF2's also tested for a magnet, and the other methods have spin only where it found one. Wavenumbers are with the slab held still, so by the reduced mass the stretch of a bond to one of its atoms is too low, by up to about half where that atom is much the lighter. Reactants and products are each at their lowest found, and apart, from runs that aren't among those timed here. Atoms count as bonded within 1.22 times the sum of their covalent radii plus 0.1 Å, and hollows of different stacking aren't told apart.", "search": "The learned potential PET-MAD began 32 scans, and refined the lowest, which it also tried at 24 other places. Another learned potential climbed from 32 copies of the lowest tops. DFT tried 3 of the lowest paths, and a lower one may exist. Moves between sites and conformers are taken to be faster than the step. One calculator jumped between all these structures, which is the likely cause of any warning on its trajectory's energy.", "known_errors": ["Against 15 barriers of small molecules on Ru, Rh, Ir and NiAl, derived from measurements (three are those of functionals that match molecular beams, one of them RPBE), the mean absolute error was 0.41 eV (46% of the mean size) in rev-vdW-DF2, 0.50 (55%) in r²SCAN+rVV10, 0.35 (39%) in optB88-vdW and 0.16 (18%) in RPBE. On average rev-vdW-DF2 put the 7 from the gas 0.56 eV (77%) too low, the 5 splittings on the surface 0.29 eV (31%) too low and the 3 recombinations 0.28 eV (22%) too high. In rev-vdW-DF2, 29 differences between them of over 0.2 eV (0.87 on average) were 58% off, and 86% had the right sign. So rev-vdW-DF2 missed our pass mark (0.2 eV and 25%, with differences under 50% off and 85% right in sign). RPBE met it. Trends between faces are barely tested. No measured case had a halogen, a precursor or a large ligand, or was on Mo or a silicide.", "In all 26 whole reactions that were checked against tabulated enthalpies (of metal halides, carbonyls and RuO₄), all four methods put the way from the gaseous precursor to the film too far uphill, by a mean 1.6 to 1.9 eV a molecule (47% to 57% of the mean size). Their spread doesn't show this error, and how it's shared among the steps is unknown.", "A random 162 steps were searched again on PET-MAD alone, about three times as hard and from another seed. In rev-vdW-DF2 its top was over 0.1 eV lower (about 14% of a typical barrier) in 24, and that much higher in 11. Only 10 of the lower ones were converged saddles that lead to the products, and those were at most 0.5 eV lower.", "As a test of the program alone, VASP made r²SCAN+rVV10 single points on the same structures for 1099 steps of smaller fragments without spin. Its barriers differed from our DFT code's by a mean 0.004 eV (0.6% of their mean size), and by at most 0.03."], "outcome": "The top is a saddle that was converged on DFT's forces, with a negative curvature along its mode. DFT relaxations from its two sides gave the structures before and after it. Those could stop at 0.05 eV/Å, so either may be a shelf and no true minimum.", "top_above_the_reactants_eV": {"rev-vdW-DF2": 0.67, "r²SCAN+rVV10": 0.76, "optB88-vdW": 0.64, "RPBE": 0.68, "range": "0.12 eV, 17% of their mean size (0.12 eV without RPBE)"}, "reaction_energy_eV": {"rev-vdW-DF2": 0.38, "r²SCAN+rVV10": 0.54, "optB88-vdW": 0.33, "RPBE": 0.32, "range": "0.22 eV, 56% of their mean size (0.21 eV without RPBE)", "signs": "agree"}, "rates": {"about": "By transition-state theory, at kT/h over the highest in free energy of the top and the two sides, with no tunnelling, diffusion or count of equivalent paths. Where two fragments meet, a constant is per site, and is to be multiplied by both coverages. The adsorbate's atoms vibrate harmonically on a rigid slab, with imaginary modes and those under 50 cm⁻¹ raised to that, which understates the entropy of what is loosely bound.", "°C": [200, 300, 400], "forward": {"rev-vdW-DF2_zero_point_change_to_the_top_eV": -0.03, "rev-vdW-DF2_prefactor_over_the_top_at_300_°C_per_s": "4.3e+12", "log10_rate_constant_per_s": {"rev-vdW-DF2": [5.9, 7.1, 7.9], "r²SCAN+rVV10": [4.9, 6.3, 7.2], "optB88-vdW": [6.1, 7.3, 8.1], "RPBE": [5.8, 7.0, 7.8], "range": [1.2, 1.0, 0.9], "range_without_RPBE": [1.2, 1.0, 0.9]}}, "backward": {"rev-vdW-DF2_zero_point_change_to_the_top_eV": -0.03, "rev-vdW-DF2_prefactor_over_the_top_at_300_°C_per_s": "4.3e+12", "log10_rate_constant_per_s": {"rev-vdW-DF2": [9.8, 10.3, 10.7], "r²SCAN+rVV10": [10.6, 11.0, 11.3], "optB88-vdW": [9.6, 10.1, 10.5], "RPBE": [9.1, 9.7, 10.2], "range": [1.5, 1.3, 1.1], "range_without_RPBE": [1.0, 0.9, 0.8]}}}, "in_rev-vdW-DF2": {"apart": {"AlCpI*": "Al to 4 Al and 1 Ta; I to 1 Al", "AlI*": "Al to 4 Al and 1 Ta; I to 1 Al", "(Cp)*": "C to 1 Al (×2)"}, "along_the_path": {"before": {"eV_against_the_top_on_the_structures_mesh": -0.29, "parting_Al1–C10_Å": 2.1, "bonded": "Al to 2 Al and 1 Ta; I to 1 Al"}, "top": {"eV_against_the_top_on_the_structures_mesh": 0.0, "parting_Al1–C10_Å": 2.6, "bonded": "Al to 3 Al and 1 Ta; C to 1 Al (×2)"}, "after": {"eV_against_the_top_on_the_structures_mesh": -0.25, "parting_Al1–C10_Å": 4.12, "bonded": "Al to 4 Al and 1 Ta; C to 1 Al (×2)"}}, "at_the_top": {"bonds_to_the_slab_Å": {"Al1–Al(s)": [2.61, 2.82, 2.96], "Al1–Ta(s)": [2.64], "C6–Al(s)": [2.54], "C8–Al(s)": [2.4]}, "own_bonds_Å": {"C2–C4": 1.4, "C4–C6": 1.42, "C6–C8": 1.42, "C2–C10": 1.44, "C8–C10": 1.44, "Al1–I12": 2.58}, "bader_charge_e": -0.7, "bader_charges_e": {"Al1": 0.74, "C2": -0.13, "C4": -0.03, "C6": -0.15, "C8": -0.27, "C10": -0.33, "I12": -0.71}, "work_function_eV": {"clean": 4.01, "with_it": 4.26}, "d_band_centre_of_the_bonded_atoms_when_clean_eV": 0.47, "largest_move_of_a_slab_atom_Å": 0.25, "wavenumbers_cm-1": "78i 19 35 60 72 77 112 129 183 188 212 350 557 568 707 733 753 794 820 847 866 969 996 1044 1056 1104 1220 1308 1352 1401 1431 2989 3094 3113 3117 3139", "structure_Å": "Al1 0.00 0.00 1.30; C2 1.20 -2.84 2.76; H3 0.16 -3.08 2.97; C4 2.27 -3.74 2.75; H5 2.20 -4.82 2.86; C6 3.47 -3.01 2.55; H7 4.48 -3.43 2.57; C8 3.15 -1.64 2.38; H9 3.85 -0.81 2.40; C10 1.72 -1.52 2.52; H11 1.30 -0.63 3.01; I12 -1.70 -0.13 3.24; Ta(s) -0.41 -0.20 -1.30; Al(s) -1.74 2.00 -0.01; Al(s) 0.98 -2.34 0.07; Al(s) 1.04 2.12 0.19; Al(s) 3.69 -2.29 0.12"}}, "notes_on_the_results": {"doubts": ["AlI* moves an atom of the slab by 0.86 Å, so it doesn't simply lie on the face as that was cut."]}, "run_times": ["a search for a fragment's poses with the learned potential PET-MAD (96 atoms): 1,332 s on 16 vCPUs (Intel Xeon).", "a search for a step's saddles with the learned potential PET-MAD (96 atoms): 1,968 s on 16 vCPUs (AMD EPYC).", "rev-vdW-DF2 search for a saddle and its ends in our DFT code, with the learned potential PET-MAD choosing the steps, 2 runs (96 atoms): 920 to 1,658 s each on 16 vCPUs (Intel Xeon).", "rev-vdW-DF2 relaxation of a slab in our DFT code (84 atoms): 35 s on 16 vCPUs (AMD EPYC).", "rev-vdW-DF2 single point on a slab in our DFT code, with a search for lower electronic states, 3 runs (84 to 96 atoms): 18 to 240 s each on 16 vCPUs (AMD EPYC).", "r²SCAN+rVV10 single point on a slab in our DFT code, with a search for lower electronic states, 2 runs (84 to 96 atoms): 126 to 154 s each on 16 vCPUs (AMD EPYC).", "optB88-vdW single point on a slab in our DFT code, with a search for lower electronic states, 2 runs (84 to 96 atoms): 29 to 58 s each on 16 vCPUs (AMD EPYC).", "RPBE single point on a slab in our DFT code, with a search for lower electronic states, 2 runs (84 to 96 atoms): 28 to 89 s each on 16 vCPUs (AMD EPYC, Intel Xeon).", "searches for saddles and their ends with a learned potential, and not DFT (96 atoms): 23 s on one shared H100.", "rev-vdW-DF2 force constants of an adsorbate by finite differences in our DFT code, 2 runs (96 atoms): 1,354 to 1,756 s each on 16 vCPUs (Intel Xeon)."]}